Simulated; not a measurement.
{"formula": "K2P2S6", "space_group": "Immm", "property": "orbital make-up of the electronic states", "method": {"name": "r²SCAN+rVV10, with Löwdin's projections of the states", "program": "our DFT code", "known_error": "In our tests on 61 crystals, our DFT code and VASP agreed within 0.05 eV on a centre and 1 point on a share nine times in ten, but another choice of orbitals often changes a share by 10 to 60% of itself, and typically moves a centre by 0.1 eV, or by 0.3 for an early metal's d and 0.7 for a metal's p."}, "notes": ["Our DFT code projects the states on free atoms' orbitals, made orthogonal by Löwdin's method, and our own script averages over energy, so counts and shares are approximate.", "A shell's centre is the mean energy of the middle 80% of its filled states, over all its element's atoms, and its marks are the means around their 10% and 90% points. Its count includes its share of the bonds, so a formally empty shell has one too.", "Energies are from the valence-band top, and states are counted down to −17 eV. A shell may have gaps between its marks, so its centre is a mean and needn't be a level. Weight in a distant band can pull a mark far out, and the centre too.", "The shares of the highest filled and the lowest empty state are means over any states that are degenerate with them. Those within 0.3 eV can differ, since a flatter band nearby can outweigh that state.", "The rest of the states lies in shells that aren't named, such as most elements' outer s, or in no orbital, as between the atoms. Most metals' empty p shells aren't projected on, so their neighbours' counts and shares take in part of that weight.", "The remaining notes are on the crystal's structure and ground state.", "The gap in r²SCAN+rVV10 is typically 20 to 30% too narrow, by our tests."], "structure": {"cell": {"a": 6.828, "b": 8.12, "c": 9.082}, "sites": [["K", "4g", 0, 0.2581, 0], ["P", "4i", 0, 0, 0.3383], ["S", "4h", 0, 0.1926, 0.5], ["S", "8m", 0.2478, 0, 0.2267]], "relaxed_in": "r²SCAN+rVV10", "starting_structure": "a calculated one from the Materials Project"}, "values": {"filled_shells": {"K 3p": {"electrons_per_atom": 6.0, "centre_eV": -12.97, "lower_mark_eV": -13.2, "upper_mark_eV": -12.8}, "P 3p": {"electrons_per_atom": 2.9, "centre_eV": null, "lower_mark_eV": null, "upper_mark_eV": -3.6}, "S 3p": {"electrons_per_atom": 4.6, "centre_eV": -2.33, "lower_mark_eV": -6.3, "upper_mark_eV": -0.5}}, "shares_within_0.3_eV_of_the_valence_band_top_percent": {"S 3p": 98, "the rest": 2}, "shares_within_0.3_eV_of_the_conduction_band_bottom_percent": {"S 3p": 51, "P 3p": 18, "the rest": 31}, "shares_of_the_highest_filled_state_percent": {"S 3p": 99, "the rest": 1}, "shares_of_the_lowest_empty_state_percent": {"S 3p": 46, "P 3p": 24, "the rest": 30}}, "ground_state": {"method": "r²SCAN+rVV10", "program": "our DFT code", "energy_above_hull_meV_per_atom": 0, "magnetic_order": "none"}, "notes_on_the_results": {"notes": ["Part of P 3p lies far down, among the s bands, which pull its lower mark down to −13.4 eV, and can pull its centre too, which comes out at −7.52 eV, so neither is given as a value.", "The highest energy at which K 3p holds most of the states is −12.78 eV, and the next band begins 0.10 eV above that."]}, "run_times": {"this_property": ["Our DFT code, r²SCAN+rVV10 single point with density of states (10 atoms, 5×5×5 k-mesh, 10×10×10 k-mesh for the density of states): 15 s on 16 vCPUs (AMD EPYC)."]}}